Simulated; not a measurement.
{"formula": "Y3IrPd2In3", "space_group": "P-62m", "property": "optical response and colour of a metal", "method": {"name": "r²SCAN", "program": "dft", "known_error": "In our tests on 21 metals, its reflectance near 633 nm missed the measured one by 4 percentage points in the median, but by 19 to 28 in copper, TiN and AuAl₂, and in an earlier test by 38 in VN."}, "notes": ["The spectrum is that of independent particles, without local fields or spin–orbit coupling. The free electrons' damping isn't calculated, but taken as 0.1 eV. The transitions between bands are smeared by 0.1 eV, and their lifetimes, which would smooth peaks and dips, are left out.", "A reflectance is a flat surface's at normal incidence, and the colour is that of its mirror reflection in daylight. They and ε are means over polarisations. The film is free-standing and has that mean ε, and the sunlight is AM1.5G. The sphere is far smaller than the wavelength, and a value for a range is a mean over photon energy. The dip is the lowest clear local minimum from 390 to 750 nm, and its place is only rough.", "The lowest plasmon is taken as the first energy at which ε₁ rises through zero with an ε₂ under 2, or under 5 if that zero is sharp. The strongest peak of energy loss can lie far higher. Over 8 eV ε₁ often grazes zero, so the plasmon can be many eV wide, and another zero could have counted. Its energy hasn't been tested against measurement."], "structure": {"cell": {"a": 7.554, "c": 3.958}, "sites": [["Y", "3f", 0.4004, 0, 0], ["Ir", "1a", 0, 0, 0], ["Pd", "2d", "1/3", "2/3", 0.5], ["In", "3g", 0.7439, 0, 0.5]], "relaxed_in": "r²SCAN", "starting_structure": "a calculated one from the Open Quantum Materials Database"}, "values": {"unscreened_plasma_energy_of_free_electrons_eV": 3.81, "least_unscreened_plasma_energy_over_polarisations_eV": 3.51, "polarisation_of_plasmon_and_onset": "along c", "lowest_plasmon_eV": 12.79, "interband_onset_eV": null, "reflectance_percent": {"450 nm": 49, "550 nm": 45, "633 nm": 47, "650 nm": 48}, "permittivity_at_633_nm": {"ε1": 0.38, "ε2": 13}, "dip_in_reflectance": {"wavelength_nm": 510, "reflectance_percent": 44}, "interband_ε2": {"0.5 eV": 63, "0.75 eV": 46, "1 eV": 36, "1.25 eV": 20, "1.5 eV": 15, "2 eV": 13, "3 eV": 11, "5 eV": 7.8}, "colour_CIELAB": {"L*": 73, "a*": 3, "b*": -3, "C*": 4}, "sunlight_absorbed_by_an_opaque_piece_percent": 43, "daylight_through_a_10_nm_film_percent": 32, "width_of_hyperbolic_range_eV": 0.0, "absorption_of_a_small_sphere_in_water_um2_per_um3": {"400 to 700 nm": 18, "700 to 1350 nm": 7.3}, "mean_interband_ε2_from_800_to_2500_nm": 34}, "ground_state": {"method": "r²SCAN", "program": "dft", "energy_above_hull_meV_per_atom": 24, "magnetic_order": "none"}, "notes_on_the_results": {"notes": ["The free electrons' plasma energy is 3.81 eV (3.5 across c and 4.4 along c). The plasmon is given for light polarised along c, where the crystal conducts best. That polarisation's ε₁ first rises through zero at 1.62 eV, but with an ε₂ of 12 that is too damped to count as a plasmon. The lowest zero that is sharp, or has little loss, is the plasmon at 12.79 eV.", "For light polarised along c, the ε₂ of the transitions between bands is already over 1 at 0.3 eV, the lowest energy that is looked at, so no onset is given. A clear window, in which it stays under 1 just above the plasmon, is looked for only where the plasmon lies under 5 eV.", "At 633 nm, by axis, ε is −1.8 + 12i across c and 4.8 + 15i along c. Depending on the polarisation, it reflects 49% across c and 45% along c, a contrast of 4 points.", "The absorption of a small sphere of it in water has no strong, clear peak between 0.5 and 5 eV, but rises to 68 μm² per μm³ by 5 eV. The sphere's plasmon needs ε₁ near −3.5 and a small ε₂.", "From 1.63 eV to 2.25 eV, ε₁ is negative for one polarisation and positive for another, and that is the widest of several such stretches. But to count as hyperbolic it has to be larger in size than ε₂ in both, and no such range is 0.05 eV wide. Within that stretch it comes nearest at 1.83 eV, where ε is −3.4 + 13i across c and 3.4 + 13i along c."]}, "run_times": {"this_property": ["r²SCAN single point with independent-particle optics (9 atoms, 396 k-points, 151 bands, k·p interpolation between the k-points): 1.9 min on 4 vCPUs (AMD EPYC)."]}}